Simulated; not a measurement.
{"formula": "BaPaMoO6", "space_group": "P-31c", "property": "refractive index and optical absorption", "method": {"name": "r²SCAN by independent particles, moved to HSE06's gap, without excitons, local fields, phonons or spin–orbit coupling", "program": "dft", "known_error": "We have no test on magnets, and in our tests on 54 other crystals with direct gaps over 1.2 eV, it missed the refractive index measured below the gap by 3% on average."}, "notes": ["Spin–orbit coupling, which is left out, may change the gap and this spectrum.", "The onsets share the error of HSE06's gap. In our one test on a magnet of a 4d or 5d metal HSE06's gap was about 2 eV wider than the measured one, and in 44 magnetic insulators of 3d metals it missed by 0.7 eV on average.", "Coordinates of k are in the reciprocal axes of the conventional cell.", "The remaining notes are on the crystal's structure and ground state.", "Few compounds of Pa have been made, so a missing competing phase is likelier than usual.", "r²SCAN can choose the wrong magnetic order, or give one to a crystal that really has none."], "caution": "Some of these results are doubtful; see the notes after them.", "values": {"refractive_index_at_long_wavelengths": 2.1, "electronic_permittivity": 4.43, "refractive_index_at_589_nm": 1.94, "refractive_index_at_589_nm_by_polarisation": {"across c": 2.05, "along c": 1.69}, "birefringence_at_long_wavelengths": 0.228, "birefringence_at_589_nm": 0.352, "abbe_number": null, "onset_of_direct_absorption_at_1_per_μm_eV": 1.64, "onset_above_band_gap_eV": 0.0, "onset_of_direct_absorption_at_10_per_μm_eV": 3.29, "direct_absorption_at_589_nm_per_μm": 3.6, "efficiency_of_an_ideal_solar_cell_0.5_μm_thick_by_direct_absorption_percent": 18.9}, "structure": {"cell": {"a": 5.638, "c": 11.075}, "sites": [["Ba", "2b", 0, 0, 0], ["Pa", "2c", "1/3", "2/3", 0.25], ["Mo", "2d", "2/3", "1/3", 0.25], ["O", "12i", 0.0257, 0.3929, 0.6516]], "relaxed_in": "r²SCAN", "starting_structure": "a calculated one from the Alexandria database"}, "ground_state": {"method": "r²SCAN", "program": "dft", "energy_above_hull_meV_per_atom": 131, "magnetic_order": "ferromagnetic", "kind_of_order_is_decided_in_this_method": false}, "notes_on_the_results": {"notes": ["Every transition is moved up by 1.24 eV, which makes the least direct gap 1.64 eV, as in HSE06. That is also its band gap, to within 0.02 eV.", "The transition across r²SCAN's least direct gap, at a point near k = (0.66, −0.33, 0.42), is weak: its Kane energy 2|p|²/m is 0.04 eV, as a mean over polarisations (0.06 across c and 0.00 along c). That is summed over the 2 transitions within about 0.03 eV of the lowest. The first transition at that point whose mean Kane energy is 1 eV or more lies 2.93 eV higher.", "Some polarisation reaches 1 per μm at 1.64 eV, and at 1.73 eV all of them do, a spread of 0.09 eV. By axis, it is first reached at 1.64 eV across c and 1.73 eV along c.", "Up to 9 eV, the mean ε₂, smoothed by 0.1 eV, has 6 peaks, of which the lowest in energy and the most prominent are 1.2 at 1.9 eV, 1.4 at 3.4 eV, 3.6 at 4.8 eV and 4.5 at 5.9 eV.", "Light of 589 nm lies above the direct gap, so the index there is the real part of a complex one, which we haven't tested and which can change fast with the wavelength. The mean index doesn't rise from 656 nm to 486, where it is 2.25 and 2.13, so it has no Abbe number.", "Sunlight (AM1.5G) offers 24.5 mA/cm² above the band gap of 1.63 eV, of which a film 500 nm thick on a mirror, with no reflection at its front, absorbs 15.5. With only the radiative loss of a perfect absorber with that gap, a film's efficiency would be 18.9%. That is as uncertain as the absorption near the edge.", "The shift exceeds the gap that it corrects, so the strength of the absorption near the edge is uncertain. Where that absorption is strong, the index is uncertain too, even at long wavelengths. In a magnet one shift for all transitions is crude, and those within an ion's own shell, which colour many such crystals, are missing. With Pa, spin–orbit coupling could lower the edge by anything from almost nothing to about 1.2 eV, and no value from this spectrum is corrected for that. If p, d or f levels of Pa form a band edge, spin–orbit coupling mixes them, which can brighten a weak or forbidden transition, though not one that parity forbids, and can shrink the spread between polarisations. r²SCAN misplaces the f levels of Pa, so the transitions from or to them are unreliable.", "HSE06 can hold up moments and open a false gap in a compound of a 4d or 5d metal that is really a metal, as many ruthenates and molybdates are.", "The remaining notes are on the crystal's structure and ground state.", "The magnetic order is undecided, since the lowest states are too close to rank with confidence.", "The gap depends on the order: in r²SCAN and on the same k-points, another state, with opposed spins and no net moment, has a gap that is 0.06 eV wider.", "Without a U, the gap in r²SCAN of a compound with moments on an open d shell can be several times too narrow."]}, "run_times": {"this_property": ["HSE06 single point with band energies (18 atoms, 32 k-points, bands at 3 k-points, spin-polarised): 5.9 min on 16 vCPUs (Intel Xeon).", "r²SCAN single point with independent-particle optics, 2 runs (18 atoms, 196 k-points, spin-polarised): 48 s (1 k-point for the optics, 66 empty bands) and 21 min (106 empty bands, k·p interpolation between the k-points) on 16 vCPUs (Intel Xeon).", "Together these used 7.3 vCPU-hours."]}}